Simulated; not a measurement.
{"formula": "Ba8PtAu2", "space_group": "C2/m", "property": "surface energy and work function", "of": {"face": "(0 0 1)", "termination": "Au, with 4 Ba at 1.57 Å beneath it as cut"}, "method": {"name": "r²SCAN on a slab", "program": "dft", "known_error": "In our r²SCAN tests, work functions were 0.2 eV too low on average and up to 0.7 (37 faces of 16 crystals), and five elements' mean surface energies within 21% of measurement; compounds' are untested."}, "notes": ["The surface stress is rough: in our test on one face of a metal, it went from 0.8 to 1.9 N/m with the mesh and the thickness.", "The cut breaks 8.4 Ba–Au (3.28 to 3.44 Å) and 1.4 Ba–Ba (3.98 Å) bonds per nm², for the two new faces together.", "The slab is bare and stoichiometric. A learned potential (PET-OMat) chose its cut and starting positions, from which r²SCAN relaxed it, with its middle held. A reconstruction may have been missed, and no other thickness was tried.", "The values leave out spin–orbit coupling."], "caution": "Some of these results are doubtful; see the notes after them.", "values": {"surface_energy_J_per_m2": 0.35, "work_function_eV": 2.46, "tensile_surface_stress_averaged_over_directions_N_per_m": -0.7, "outer_atoms_move_out_from_slab_middle_A": {"Au": -2.06}}, "structure": {"cell": {"a": 13.994, "b": 10.21, "c": 7.926, "beta": 108.41}, "sites": [["Ba", "4i", 0.1355, 0, 0.7549], ["Ba", "4i", 0.4249, 0, 0.2409], ["Ba", "8j", 0.1435, 0.2045, 0.2501], ["Pt", "2a", 0, 0, 0], ["Au", "4i", 0.3111, 0, 0.5445]], "relaxed_in": "r²SCAN", "starting_structure": "a calculated one from the Alexandria database", "slab": {"atoms": 22, "thickness_A": 15.0, "surface_cell": {"a": 8.66, "b": 8.66, "gamma": 107.8}}}, "ground_state": {"method": "r²SCAN", "program": "dft", "energy_above_hull_meV_per_atom": 25, "magnetic_order": "none"}, "notes_on_the_results": {"notes": ["Relaxing forms new Ba–Au bonds of 3.18 Å in place of severed ones.", "It moves Au atoms by up to 2.1 Å, so the values are of a face that has rearranged, and may no longer end as it was cut.", "The atoms of so soft a crystal can stay where the learned potential left them, with forces under the limit, so the outer atoms' moves are unsure."]}, "run_times": {"this_property": ["The learned potential PET-OMat, first guess at the structure, which DFT may not use (11 atoms): 12 s on 4 vCPUs (Intel Xeon).", "The learned potential PET-OMat, screening and relaxations of candidate slabs, 4 runs (at most 112 atoms): from 52 s (1 face) to 6.8 min (14 faces) on 16 vCPUs (AMD EPYC), summing to 11 min.", "r²SCAN relaxation in a fixed cell, 4 runs (cell with vacuum): from 40 s (22 atoms, 25 k-points, 4 steps) to 7.2 min (44 atoms, 10 k-points, 8 steps) on 16 vCPUs, summing to 12 min.", "r²SCAN single point, 7 runs: from 34 s (11 atoms, 420 k-points) to 2.6 min (44 atoms, 21 k-points, cell with vacuum) on 16 vCPUs, summing to 8.6 min.", "Together these used 8.2 vCPU-hours.", "These runs were for 4 cuts of its faces together."]}}